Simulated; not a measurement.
{"formula": "Ba5Ga2Sn", "space_group": "I4/mcm", "property": "Mössbauer parameters", "of": {"nucleus": "119Sn"}, "method": {"name": "r²SCAN", "program": "dft", "known_error": "In our tests its isomer shifts missed 27 measured ones by 0.12 mm/s on average, and its splittings were typically a quarter off, and too large for tin(II)."}, "notes": ["The parameters are for atoms at rest. Velocities are for the γ ray of 23.87 keV. The splitting has the sign of eQVzz, for the excited level's tabulated quadrupole moment Q of −132 mb (Stone, IAEA, INDC(NDS)-0833, 2021).", "The hyperfine field rests on the calculated magnetic order, leaves out its orbital and dipolar parts, and isn't given as a value. At Sb in Pd₂MnSb it was 15% too large (Phys. Rev. C 13, OSTI 7362589).", "The isomer shift is against CaSnO₃ or SnO₂, from the density at the nucleus by a straight line that is fitted to the measured shifts of 27 sites. How well it ranks similar crystals hasn't been tested.", "Spin–orbit coupling is left out, which can move the gradients at and beside Sn. In our tests it moved some heavy elements' by next to nothing, and Bi's in Bi₂Se₃ by over half.", "The gradients are those of the magnetic state, whose order, uneven filling of the orbitals or slight distortion can give a site a gradient or an asymmetry that the structure's symmetry forbids."], "caution": "The crystal's structure or ground state is in some doubt; see the notes after the results.", "structure": {"cell": {"a": 8.821, "c": 17.025}, "sites": [["Ba", "4c", 0, 0, 0], ["Ba", "16l", 0.1828, 0.6828, 0.1425], ["Ga", "8h", 0.3999, 0.8999, 0], ["Sn", "4a", 0, 0, 0.25]], "relaxed_in": "r²SCAN", "starting_structure": "a calculated one from the Alexandria database"}, "values": {"sites": {"Sn": {"isomer_shift_mm_per_s": 1.91, "quadrupole_splitting_mm_per_s": -0.27, "Vzz_1e21_V_per_m2": 3.25, "asymmetry": 0, "Vzz_axis": "along c", "contact_hyperfine_field_T": null}}}, "ground_state": {"method": "r²SCAN", "program": "dft", "energy_above_hull_meV_per_atom": 10, "magnetic_order": "ferromagnetic", "kind_of_order_is_decided_in_this_method": false}, "notes_on_the_results": {"notes": ["At Sn the calculation gives a contact hyperfine field of +4.2 T, counted as positive along the crystal's net spin moment.", "By Löwdin's projections, Sn's valence shell holds 1.41 s and 3.27 p electrons, of which the p orbital along the axis of Vzz holds 1.08 electrons, and the two across it 1.10 each on average. These counts move charge from anions to cations, so they compare only between sites with like neighbours, and to about 0.03 electron. In our tests an imbalance of under 0.2 electron followed the gradient poorly. In a few test crystals an s electron was worth about +3.6 mm/s of shift, and a p electron −0.4.", "The remaining notes are on the crystal's structure and ground state.", "The magnetic order is undecided, since the lowest states are too close to rank with confidence. DFT often gives a metal weak moments that the real one lacks, so this one's may not be real."]}, "run_times": {"this_property": ["r²SCAN single point with electric field gradients, 2 runs (16 atoms, spin-polarised): 40 s (147 k-points) and 59 s (288 k-points) on 16 vCPUs (AMD EPYC).", "r²SCAN single point (16 atoms, 147 k-points, spin-polarised): 54 s on 16 vCPUs (AMD EPYC).", "Together these used 41 vCPU-minutes."]}}